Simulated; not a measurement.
{"formula": "Sr2GaO3Cl", "space_group": "P4/nmm", "property": "relaxed structure and formation energy", "method": {"name": "r²SCAN", "program": "dft", "known_error": "On oxides and halides in our tests, it missed measured formation enthalpies by 0.07 eV per atom and volumes by 1% on average. Its competing phases and elements may have used any of our builds. Put on one zero, their energies agreed within 0.13 meV per atom in nine of ten, but about one magnetic run in fifty ended in another state."}, "notes": ["A learned potential took the relaxation's first steps, and DFT finished it. No distortion of lower symmetry was looked for, except any that an order of spins or orbitals brings, so the crystal may be unstable against one.", "The hull is built from a list of measured and predicted phases of these elements, in the same method. Most of those were relaxed by a learned potential and then loosely by DFT, which in a few left the potential's cell as it was.", "A label such as Sr1 counts that element's sites, in the structure's order.", "Our list of phases has no other structure of this formula, so none was compared.", "The gap in r²SCAN is typically 20 to 30% too narrow, by our tests."], "structure": {"origin_choice": 2, "cell": {"a": 3.881, "c": 14.55}, "sites": [["Sr", "2c", 0.25, 0.25, 0.0938], ["Sr", "2c", 0.25, 0.25, 0.3413], ["Ga", "2c", 0.25, 0.25, 0.7968], ["O", "2c", 0.25, 0.25, 0.9254], ["O", "4f", 0.75, 0.25, 0.2283], ["Cl", "2c", 0.25, 0.25, 0.5775]], "relaxed_in": "r²SCAN", "before_relaxation": {"source": "a calculated one, made by putting other elements into a structure from the Materials Project or the Crystallography Open Database and relaxing it with the learned potential PET-OMat", "space_group": "P4/nmm", "origin_choice": 2, "cell": {"a": 3.936, "c": 14.605}, "sites": [["Sr", "2c", 0.25, 0.25, 0.0942], ["Sr", "2c", 0.25, 0.25, 0.3426], ["Ga", "2c", 0.25, 0.25, 0.7965], ["O", "2c", 0.25, 0.25, 0.9261], ["O", "4f", 0.75, 0.25, 0.2295], ["Cl", "2c", 0.25, 0.25, 0.5773]]}}, "values": {"formation_energy_eV_per_atom": -2.736, "energy_above_hull_meV_per_atom": 0, "cohesive_energy_eV_per_atom": 5.06, "band_gap_eV": 3.09, "gap_is_direct": false, "least_direct_gap_eV": 3.74, "density_g_per_cm3": 4.98, "volume_Å3_per_atom": 15.65, "magnetic_order": "none", "dimensions_of_bonding": 3, "is_polar": false, "nearest_neighbours_Å": {"Ga–O": 1.87, "Sr–O": 2.45, "Sr–Cl": 2.99}, "neighbours": {"Sr1": "9 O (1 at 2.45 and 8 at 2.76 Å)", "Sr2": "4 O at 2.54 Å, 5 Cl (4 at 2.99 and 1 at 3.44 Å) and 4 Ga at 3.40 Å", "Ga": "5 O (1 at 1.87 and 4 at 1.97 Å) [GaO₅ square pyramid]", "O1": "1 Ga at 1.87 Å and 5 Sr (1 at 2.45 and 4 at 2.76 Å)", "O2": "2 Ga at 1.97 Å (159° apart) and 4 Sr (2 at 2.54 and 2 at 2.76 Å)", "Cl": "5 Sr (4 at 2.99 and 1 at 3.44 Å)"}, "shortest_distances_of_other_pairs_Å": {"Sr–Ga": 3.17, "Sr–Sr": 3.6, "Ga–Ga": 3.88}, "lowest_mixture_of_other_formulas": [{"formula": "Sr3Ga2O5Cl2", "space_group": "P2_12_12_1", "share_of_atoms": 0.857, "formation_energy_eV_per_atom": -2.691, "structure_is_from": "the Materials Project"}, {"formula": "SrO", "space_group": "Fm-3m", "share_of_atoms": 0.143, "formation_energy_eV_per_atom": -2.976, "structure_is_from": "the Materials Project"}], "energy_above_that_mixture_meV_per_atom": -5}, "notes_on_the_results": {"notes": ["Through its 9 O, Sr1 shares faces with 5 Sr and 4 Ga, edges with 4 Sr, and corners with 8 Sr and 1 Ga. Through its 4 O and 5 Cl, Sr2 shares faces with 5 Sr, edges with 4 Sr and 4 Ga, and corners with 8 Sr. Through its 5 O, Ga shares faces with 4 Sr, edges with 4 Sr, and corners with 1 Sr and 4 Ga (Ga–O–Ga 159°).", "The strongest bonds, judged by their lengths, form a three-dimensional network, which would be layers without the Sr–Cl bonds of 3.44 Å or more.", "The formation energy is relative to fcc Sr (ferromagnetic in r²SCAN, unlike the real metal; the moments lower that metal by about 8 meV per Sr atom), α-Ga, O₂ molecules and Cl₂ molecules.", "The relaxed crystal is itself among the listed phases, one from OQMD.", "No moments survive from a start with parallel spins.", "The band gap is indirect, from M to Γ. The least direct gap lies at Γ."]}, "run_times": {"relaxation_and_ground_state": ["The learned potential PET-MAD, first guess at the structure, which DFT may not use (14 atoms): 17 s on 4 vCPUs (AMD EPYC).", "r²SCAN single point (14 atoms, 50 k-points, spin-polarised): 14 s on 4 vCPUs (AMD EPYC).", "r²SCAN relaxation, 2 runs (14 atoms, 50 k-points): 12 s (3 steps) and 17 s (5 steps) on 4 vCPUs (AMD EPYC).", "r²SCAN relaxation (14 atoms, 196 k-points, 2 steps): 6 s on 16 vCPUs (AMD EPYC).", "r²SCAN single point with band energies, 2 runs (14 atoms, 50 k-points): 8 s (bands at 6 k-points) and 11 s (bands at 41 k-points) on 4 vCPUs (AMD EPYC).", "Together these used 6.9 vCPU-minutes."]}}